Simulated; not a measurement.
{"material": "amorphous La₂O₃", "defect": "interstitial Ca", "method": "These results are calculated by density functional theory, in the hybrid HSE06 unless a key names another functional. The film is modelled by 6 periodic cells, with no surface, which were chosen from 9 for a low energy and a wide gap. First the learned potential PET-MAD-S 1.6 quenched them from the melt at about 400 K/ps, with springs to keep hot anions from pairing. r²SCAN then aged each by keeping whichever of over 100 local disturbances lowered it, and r²SCAN+rVV10 relaxed it to zero stress. Plain r²SCAN then relaxed its atoms once more. Each site is a random hollow of a cell. The film only relaxes about the defect, and isn't melted or annealed with it, so an impurity that was there during growth may be bonded otherwise. The search can move the defect by a bond or more, and to another place at each charge. Our plane-wave PAW DFT code relaxed each charge at fixed volume and spin, first in r²SCAN (500 eV) from distorted starts and from the neighbouring charges' structures, and then in HSE06 (450 eV) from the best of those, at Γ. Spin–orbit coupling and zero-point motion are left out. Charged cells have Kumagai and Oba's correction, and vertical levels that of Gake et al., both in our own code, with the film's dielectric constants from perturbation theory in r²SCAN, at Γ in one to three of its cells.", "known_error": "In our tests, mostly on vacancies, H and main-group guests in oxides and nitrides, a site's thermodynamic level in HSE06 moved by 0.05 eV in VASP at the same structures (root mean square), by 0.2 in a cell four times as large, and by 0.2 with 60% more starts, which moved a mean of six sites by 0.1. Most hardly moved, and a few by 1 eV or more. Those starts moved HSE06's vertical levels by 0.4 eV, and formation energies in both HSE06 and r²SCAN by 0.2, apart from two sites in Si₃N₄. Where we compared them, HSE06's gaps of such cells lay from about 1.5 eV under measured ones (SiO₂ and AlN) to about 1 over (Nb₂O₅), so whether a level near an edge is in a real film's gap isn't settled.", "check_against_measurements": "In HSE06, eleven vertical levels in amorphous oxides were 0.9 eV from measured absorption, photoemission and detrapping energies (root mean square), which misses our bar of 0.6, though an absorption also has the attraction that these leave out. The error in a change was 1.2 eV, against 2.1 for predicting none. HSE06's thermodynamic levels in two silicate glasses failed against redox potentials in melts: under 80% of pairs were in order, and changes were worse than predicting none. A melt compensates each charge and these cells don't, and the errors follow the defect's charge, by about 1 eV for each unit.", "definitions": "A level is the Fermi level at which two relaxed charges are equal in energy, whatever barrier lies between them. A vertical level keeps the atoms of its first charge, and has no attraction between electron and hole. Each method's edges are its own highest filled and lowest empty levels of the same cell with nothing added. They can be tail states, and they and the film's own traps can lie on the miscoordinated atoms that a fast quench leaves. U is the level at which a charge gains an electron less that at which it loses one. It is given only at sites where every carrier is on or beside the defect, and the spin on the Ca changes in both steps with no bond between anions made or broken, so its mean needn't be the difference of the mean levels. A carrier counts as spread if under about half of it lies in a sphere of 15 atoms' volume. So small a cell can't hold a shallow, hydrogen-like state. A state with no unpaired electron is spin-restricted. Each method has its own state of each charge, which is the lowest that it found, except that one with a spread carrier has to be 0.7 eV lower to count, and one with a carrier trapped elsewhere 0.5 eV. Charges that weren't tried can be lower, as the film itself can trap further carriers. A bond is any contact within 0.45 Å of the covalent radii's sum that no third atom bridges at over 80°. Formation energies have the Fermi level at the method's own valence edge, and exchange atoms with fcc Ca. They leave out what the glass itself gained, where undoing the defect shows a gain. If the Ca held all the change, its formal valence would be the charge.", "charges_tried": ["+2", "+1", "0"], "sites": 4, "further_sites_left_out_as_their_cells_began_to_crystallise_in_the_search": ["site 4 of 6", "site 6 of 6"], "levels": [{"charges": "+2/+1", "above_valence_edge_in_hse06_ev": {"mean": 3.98, "standard_deviation": 0.23, "sites": 4}, "below_conduction_edge_in_hse06_ev": {"mean": 0.8, "standard_deviation": 0.27, "sites": 4}, "above_valence_edge_by_site_in_hse06_ev": [4.14, 3.66, 4.13, 3.98], "above_valence_edge_where_all_carriers_are_on_or_beside_the_defect_in_hse06_ev": {"mean": 3.92, "standard_deviation": 0.24, "sites": 3}, "above_valence_edge_in_r2scan_ev": {"mean": 3.23, "standard_deviation": 0.16, "sites": 4}, "notes_on_hse06": ["At 1 of the 4 sites a carrier lies mainly on the film's atoms beyond the defect's first neighbours at charge +1, in a trap that the film has anyway or that the defect made."]}, {"charges": "+1/0", "above_valence_edge_in_hse06_ev": {"mean": 4.23, "standard_deviation": 0.22, "sites": 4}, "below_conduction_edge_in_hse06_ev": {"mean": 0.55, "standard_deviation": 0.18, "sites": 4}, "above_valence_edge_by_site_in_hse06_ev": [4.33, 4.33, 3.91, 4.36], "above_valence_edge_where_all_carriers_are_on_or_beside_the_defect_in_hse06_ev": {"mean": 4.34, "standard_deviation": 0.02, "sites": 2}, "above_valence_edge_in_r2scan_ev": {"mean": 3.51, "standard_deviation": 0.16, "sites": 4}, "notes_on_hse06": ["At 1 of the 4 sites a carrier lies mainly on the film's atoms beyond the defect's first neighbours at charge +1 and 0, in a trap that the film has anyway or that the defect made.", "At 1 of the 4 sites a carrier lies mainly on the film's atoms beyond the defect's first neighbours at charge 0, in a trap that the film has anyway or that the defect made."]}, {"charges": "+2/0", "above_valence_edge_in_hse06_ev": {"mean": 4.1, "standard_deviation": 0.12, "sites": 4}, "below_conduction_edge_in_hse06_ev": {"mean": 0.67, "standard_deviation": 0.13, "sites": 4}, "above_valence_edge_by_site_in_hse06_ev": [4.24, 3.99, 4.02, 4.17], "above_valence_edge_where_all_carriers_are_on_or_beside_the_defect_in_hse06_ev": {"mean": 4.08, "standard_deviation": 0.13, "sites": 2}, "above_valence_edge_in_r2scan_ev": {"mean": 3.37, "standard_deviation": 0.06, "sites": 4}, "notes_on_hse06": ["At 2 of the 4 sites a carrier lies mainly on the film's atoms beyond the defect's first neighbours at charge 0, in a trap that the film has anyway or that the defect made."]}], "vertical_levels": [{"from_charge": "+1", "to_charge": "+2", "above_valence_edge_in_hse06_ev": {"mean": 2.84, "standard_deviation": 0.3, "sites": 2}, "below_conduction_edge_in_hse06_ev": {"mean": 1.9, "standard_deviation": 0.41, "sites": 2}, "above_valence_edge_by_site_in_hse06_ev": [null, 2.63, 3.06, null], "notes_on_hse06": ["At 2 of the 4 sites there is no value, as a carrier lay away from the defect, the orbital nearest the gap wasn't the defect's, the changed state wasn't found on it, or a calculation failed. The mean leaves such sites out."]}, {"from_charge": "0", "to_charge": "+1", "above_valence_edge_in_hse06_ev": {"mean": 3.67, "sites": 1}, "below_conduction_edge_in_hse06_ev": {"mean": 1.16, "sites": 1}, "above_valence_edge_by_site_in_hse06_ev": [null, 3.67, null, null], "notes_on_hse06": ["At 3 of the 4 sites there is no value, as a carrier lay away from the defect, the orbital nearest the gap wasn't the defect's, the changed state wasn't found on it, or a calculation failed. The mean leaves such sites out."]}], "u_by_charge_in_hse06_ev": {"+1": {"mean": 0.52, "standard_deviation": 0.21, "sites": 2}}, "states_in_hse06": [{"charge": "+2", "sites_where_it_is_the_lowest_of_the_charges_tried_somewhere_in_the_gap": 4, "sites_by_unpaired_electrons": {"0": 4}, "bonds_of_the_added_Ca": {"O": {"mean_number": 5.0, "mean_length_angstrom": 2.31}, "La": {"mean_number": 0.2, "mean_length_angstrom": 3.25}}, "formation_energy_in_r2scan_ev": {"mean": -5.86, "standard_deviation": 0.38, "sites": 4}}, {"charge": "+1", "sites_by_where_its_carriers_lie": {"on or beside the defect": 3, "some trapped elsewhere in the film": 1}, "sites_where_it_is_the_lowest_of_the_charges_tried_somewhere_in_the_gap": 3, "sites_by_unpaired_electrons": {"1": 4}, "sites_by_element_with_most_spin": {"Ca": 3, "La": 1}, "the_guests_spin_and_bonds_are_of": "the 3 of these sites with no carrier elsewhere", "spin_on_the_added_Ca_where_the_state_has_unpaired_electrons": {"mean": 0.23, "standard_deviation": 0.01, "sites": 3}, "bonds_of_the_added_Ca": {"O": {"mean_number": 4.7, "mean_length_angstrom": 2.33}, "La": {"mean_number": 0.7, "mean_length_angstrom": 3.73}}, "formation_energy_in_r2scan_ev": {"mean": -2.62, "standard_deviation": 0.47, "sites": 4}}, {"charge": "0", "sites_by_where_its_carriers_lie": {"some trapped elsewhere in the film": 2, "on or beside the defect": 2}, "sites_where_it_is_the_lowest_of_the_charges_tried_somewhere_in_the_gap": 4, "sites_by_unpaired_electrons": {"0": 3, "2": 1}, "sites_by_element_with_most_spin": {"Ca": 1}, "the_guests_spin_and_bonds_are_of": "the 2 of these sites with no carrier elsewhere", "bonds_of_the_added_Ca": {"O": {"mean_number": 5.0, "mean_length_angstrom": 2.41}, "La": {"mean_number": 0.5, "mean_length_angstrom": 4.22}}, "formation_energy_in_r2scan_ev": {"mean": 0.89, "standard_deviation": 0.47, "sites": 4}}], "film": {"cells": 6, "atoms_in_a_cell": {"La": 42, "O": 63}, "atoms_of_all_its_cells_by_number_of_bonds_in_r2scan": {"La": {"5": 21, "6": 139, "7": 86, "8": 6}, "O": {"3": 15, "4": 277, "5": 82, "6": 4}}, "density_in_r2scan_rvv10_g_per_cm3": 6.2, "static_dielectric_constant_in_r2scan": 27.33, "electronic_dielectric_constant_in_r2scan": 4.31, "gap_in_hse06_ev": 4.76, "gap_in_r2scan_ev": 3.74, "cells_found_to_trap_one_hole_stably_with_nothing_added_in_hse06": "6 of 6", "level_of_that_hole_above_valence_edge_in_hse06_ev": {"mean": 0.87, "standard_deviation": 0.08, "sites": 6}, "cells_found_to_trap_one_electron_stably_with_nothing_added_in_hse06": "6 of 6", "level_of_that_electron_above_valence_edge_in_hse06_ev": {"mean": 4.09, "standard_deviation": 0.18, "sites": 6}}, "run_times": ["a batch of r²SCAN relaxations in our DFT code, 108 runs (105 to 106 atoms): 15 to 1,286 s each on 16 vCPUs (AMD EPYC).", "a batch of HSE06 relaxations in our DFT code, 38 runs (105 to 106 atoms): 48 to 753 s each on 16 vCPUs (AMD EPYC, Intel Xeon).", "a batch of HSE06 single points in our DFT code, 2 runs (106 atoms): 47 to 151 s each on 16 vCPUs (AMD EPYC)."]}